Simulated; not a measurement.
{"formula": "La2NiGe3", "space_group": "Fmmm", "property": "optical response and colour of a metal", "method": {"name": "r²SCAN", "program": "dft", "known_error": "In our tests on 21 metals, its reflectance near 633 nm missed the measured one by 4 percentage points in the median, but by 19 to 28 in copper, TiN and AuAl₂, and in an earlier test by 38 in VN."}, "notes": ["The spectrum is that of independent particles, without local fields or spin–orbit coupling. The free electrons' damping isn't calculated, but taken as 0.1 eV. The transitions between bands are smeared by 0.1 eV, and their lifetimes, which would smooth peaks and dips, are left out.", "A reflectance is a flat surface's at normal incidence, and the colour is that of its mirror reflection in daylight. They and ε are means over polarisations. The film is free-standing and has that mean ε, and the sunlight is AM1.5G. The sphere is far smaller than the wavelength, and a value for a range is a mean over photon energy.", "r²SCAN misplaces the f levels of La, so the transitions from or to them are unreliable.", "The lowest plasmon is taken as the first energy at which ε₁ rises through zero with an ε₂ under 2, or under 5 if that zero is sharp. The strongest peak of energy loss can lie far higher. Over 8 eV ε₁ often grazes zero, so the plasmon can be many eV wide, and another zero could have counted. Its energy hasn't been tested against measurement."], "values": {"unscreened_plasma_energy_of_free_electrons_eV": 2.59, "least_unscreened_plasma_energy_over_polarisations_eV": 2.36, "polarisation_of_plasmon_and_onset": "along a", "lowest_plasmon_eV": 13.67, "interband_onset_eV": null, "reflectance_percent": {"450 nm": 43, "550 nm": 48, "633 nm": 48, "650 nm": 48}, "permittivity_at_633_nm": {"ε1": 5.1, "ε2": 19}, "interband_ε2": {"0.5 eV": 26, "0.75 eV": 18, "1 eV": 18, "1.25 eV": 22, "1.5 eV": 28, "2 eV": 19, "3 eV": 13, "5 eV": 9.1}, "colour_CIELAB": {"L*": 75, "a*": 0, "b*": 5, "C*": 5}, "sunlight_absorbed_by_an_opaque_piece_percent": 51, "daylight_through_a_10_nm_film_percent": 27, "width_of_hyperbolic_range_eV": 0.0, "absorption_of_a_small_sphere_in_water_um2_per_um3": {"400 to 700 nm": 14, "700 to 1350 nm": 4.7}, "mean_interband_ε2_from_800_to_2500_nm": 22}, "structure": {"cell": {"a": 8.383, "b": 8.812, "c": 14.498}, "sites": [["La", "8f", 0.25, 0.25, 0.25], ["La", "8h", 0, 0.2453, 0], ["Ni", "8i", 0, 0, 0.3338], ["Ge", "8i", 0, 0, 0.1737], ["Ge", "16n", 0.2382, 0, 0.4133]], "relaxed_in": "r²SCAN", "starting_structure": "a calculated one from the Alexandria database"}, "ground_state": {"method": "r²SCAN", "program": "dft", "energy_above_hull_meV_per_atom": 0, "magnetic_order": "none"}, "notes_on_the_results": {"notes": ["The free electrons' plasma energy is 2.59 eV (2.8 along a, 2.4 along b and 2.6 along c). The plasmon is given for light polarised along a, where the crystal conducts best. That polarisation's ε₁ first rises through zero at 0.49 eV, but with an ε₂ of 28 that is too damped to count as a plasmon. The lowest zero that is sharp, or has little loss, is the plasmon at 13.67 eV.", "Up to 8 eV, the mean ε₂ of the transitions between bands has local peaks of 29 at 1.4 eV and 13 at 4.0 eV. For light polarised along a, the ε₂ of the transitions between bands is already over 1 at 0.3 eV, the lowest energy that is looked at, so no onset is given. A clear window, in which it stays under 1 just above the plasmon, is looked for only where the plasmon lies under 5 eV.", "At 633 nm, by axis, ε is 2.8 + 21i along a, 7.0 + 12i along b and 5.6 + 23i along c. Depending on the polarisation, it reflects 52% along a, 40% along b and 52% along c, a contrast of 12 points.", "The absorption of a small sphere of it in water has no strong, clear peak between 0.5 and 5 eV, but rises to 51 μm² per μm³ by 5 eV. The sphere's plasmon needs ε₁ near −3.5 and a small ε₂.", "From 4.01 eV to 5.39 eV, ε₁ is negative for one polarisation and positive for another, and that is the widest of several such stretches. But to count as hyperbolic it has to be larger in size than ε₂ in both, and no such range is 0.05 eV wide. Within that stretch it comes nearest at 4.97 eV, where ε is −1.9 + 8.4i along a, 2.0 + 8.9i along b and −0.59 + 9.5i along c."]}, "run_times": {"this_property": ["r²SCAN single point with independent-particle optics (12 atoms, 243 k-points, 217 bands, k·p interpolation between the k-points): 5.0 min on 4 vCPUs (AMD EPYC)."]}}